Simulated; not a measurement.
{"material": "amorphous Zr₈₃Ba₁₇ oxide", "family": "optical oxide films and glasses", "design": {"base": "Zr", "second": "Ba", "second_percent": 17, "third": null, "third_percent": 0, "fourth": null, "fourth_percent": 0}, "nominal_atomic_percent": {"Ba": 6.01, "O": 64.66, "Zr": 29.33}, "method": "One cell of this glass, which learned potentials quenched from the melt and DFT then relaxed. One cell's values scatter about the glass's. Springs kept the hot anions from pairing. So fast a quench leaves more disorder than a real glass has, and the composition may really crystallise or unmix. VASP then calculated the cells in r²SCAN+rVV10 at one k-point, without spin. A cell counts as relaxed if no force is over 0.15 eV/Å. A learned potential proposes how the ions follow a strain or a field, and directions in which it slides are pinned. That can leave one cell's modulus a fifth too high. The moduli are Voigt's averages, an upper bound. Neighbours are counted within 1.32 times the cation's usual distance to its three nearest anions, and their means are over the cations. The mean bond length averages each kind of bond's median. The formation energy is from the elements' crystals and molecules, whose runs had their own cutoff and k-meshes, with no correction. The electrons' responses are plain r²SCAN's. The spectrum is of independent electrons on a finer mesh, with the empty bands raised by HSE06's shift. Tauc's line is fitted where α is 30,000 to 200,000 per cm, and no gap is given where it ends well below the cells' lowest transitions. The index is at 633 nm, from ε∞ in a finite field, with that spectrum's dispersion.", "check_against_measurements": {"summary": "Against measurements on dense films and bulk glasses of oxides and oxynitrides, this method's mean error, and its root-mean-square error in a change, were: density 1% low and 5% (45 cases); Young's modulus 18% low and 21% (29 cases); index 1% high and 3% (34 cases); dielectric constant κ 3% low and 37% (76 cases); Tauc gap 13% low and 23% (31 cases, and 1 with no value). Over amorphous materials of all sorts, they were 1% high and 2% for 50 bond lengths, and 1% high and 13% for 53 coordination numbers. No formation energy or thermal conductivity was compared.", "properties": {"density": {"bar": "met", "least_change_taken_as_resolved": "12%"}, "Young's modulus": {"bar": "missed, with an error in a change of 21% (23% among films), against a bar of 11% and 64% for predicting no change", "least_change_taken_as_resolved": "26%"}, "refractive index": {"bar": "missed, with an error in a change of 4.1% among films, against a bar of 3.5% and 19% for predicting no change", "least_change_taken_as_resolved": "7%"}, "dielectric constant κ": {"bar": "missed, with an error in a change of 37% (45% among films), against a bar of 15% and 90% for predicting no change", "least_change_taken_as_resolved": "57%"}, "Tauc gap": {"bar": "missed, with an error in a change of 23%, against a bar of 9% and 39% for predicting no change", "least_change_taken_as_resolved": "26%"}, "mean bond length": {"bar": "missed, with an error in a change of 2.7% among films, against a bar of 2% and 22% for predicting no change", "least_change_taken_as_resolved": "4%"}, "mean coordination number": {"bar": "missed, with an error in a change of 13% (15% among films), against a bar of 10% and 69% for predicting no change", "least_change_taken_as_resolved": "17%"}}}, "known_limit": "In the comparison with measurements, five of nine films with much La or Zr had a calculated κ of 1.6 to 1.8 times the measured one, though two of LaLuO₃ had a third too little. So a rise in κ that comes from adding either may not be real.", "atoms_in_the_cell": {"Ba": 6, "O": 64, "Zr": 29}, "density_g_per_cm3": 5.425, "youngs_modulus_gpa": 112.098, "mean_coordination": 6.571, "mean_bond_length_angstrom": 2.277, "formation_energy_ev_per_atom": -3.621, "bulk_modulus_gpa": 99.672, "shear_modulus_gpa": 42.702, "failures": [], "structure_from_the_learned_potential": {"cubic_cell_side_angstrom": 11.132, "positions_angstrom": {"Ba": [[3.758, 10.733, 2.335], [3.722, 1.607, 5.914], [9.833, 1.521, 10.315], [5.319, 7.84, 4.459], [1.472, 3.47, 8.345], [0.221, 10.31, 7.703]], "O": [[3.38, 2.89, 9.991], [7.424, 8.769, 5.766], [6.032, 8.902, 1.978], [6.839, 2.794, 9.863], [7.371, 4.622, 8.175], [10.288, 7.313, 0.148], [4.57, 10.114, 5.941], [7.027, 8.778, 10.352], [10.963, 7.922, 2.719], [10.389, 9.595, 5.109], [8.285, 6.794, 3.904], [8.655, 8.703, 1.454], [3.002, 2.316, 3.334], [7.454, 6.191, 0.92], [10.219, 9.867, 10.307], [10.006, 5.042, 1.665], [7.376, 3.754, 3.272], [10.627, 4.158, 6.841], [5.543, 3.821, 0.83], [4.771, 0.691, 11.125], [9.626, 4.423, 9.765], [8.072, 1.436, 2.184], [3.092, 4.132, 1.422], [4.448, 8.933, 10.787], [7.287, 0.068, 0.173], [8.941, 1.877, 7.874], [5.671, 9.185, 8.186], [0.232, 1.309, 5.805], [4.989, 3.489, 7.543], [4.414, 5.494, 3.302], [0.674, 3.53, 0.185], [3.241, 5.499, 8.975], [0.463, 5.922, 8.856], [6.452, 1.052, 6.12], [6.299, 0.595, 8.535], [2.728, 7.82, 3.381], [1.718, 6.275, 0.472], [2.201, 8.328, 8.9], [6.054, 5.756, 5.883], [6.846, 10.774, 3.77], [5.561, 1.641, 2.434], [8.303, 3.321, 0.631], [9.972, 10.668, 2.245], [1.703, 9.254, 0.694], [8.828, 5.986, 6.233], [1.347, 4.796, 3.298], [8.35, 6.619, 9.418], [8.418, 10.0, 8.069], [10.969, 2.107, 2.772], [4.132, 6.616, 0.743], [1.971, 8.525, 6.308], [11.131, 6.947, 5.199], [9.003, 1.311, 4.578], [9.756, 4.061, 4.387], [5.317, 2.943, 4.658], [1.436, 10.48, 3.789], [3.588, 10.815, 8.792], [7.72, 3.213, 5.939], [9.892, 7.832, 7.671], [4.108, 7.13, 7.191], [5.7, 5.673, 9.9], [1.946, 5.13, 6.276], [1.13, 1.107, 9.19], [2.038, 1.059, 0.952]], "Zr": [[10.816, 9.185, 1.047], [9.206, 3.234, 2.484], [10.781, 0.325, 4.027], [6.753, 10.332, 6.896], [11.085, 5.388, 10.98], [2.113, 6.654, 7.586], [7.575, 4.744, 10.351], [2.732, 6.036, 2.406], [9.187, 7.944, 5.666], [9.68, 2.478, 6.151], [8.847, 8.614, 9.45], [1.114, 8.564, 4.357], [3.779, 9.22, 7.512], [6.921, 1.663, 4.175], [9.103, 6.842, 2.053], [5.742, 10.443, 9.96], [9.582, 5.712, 8.08], [4.651, 3.488, 2.86], [7.768, 10.413, 2.058], [5.363, 5.409, 7.772], [2.704, 7.94, 10.787], [6.859, 2.488, 7.815], [2.844, 1.01, 10.23], [1.574, 2.754, 1.908], [0.332, 5.042, 5.026], [7.593, 4.965, 4.955], [6.0, 7.611, 0.512], [4.056, 4.644, 10.77], [6.592, 1.994, 0.68]]}}, "structure_relaxed_by_dft": {"cubic_cell_side_angstrom": 11.121, "positions_angstrom": {"Ba": [[3.738, 10.697, 2.334], [3.71, 1.64, 5.901], [9.826, 1.513, 10.301], [5.325, 7.836, 4.449], [1.493, 3.465, 8.324], [0.2, 10.296, 7.715]], "O": [[3.383, 2.885, 9.985], [7.417, 8.741, 5.779], [6.025, 8.9, 1.963], [6.813, 2.793, 9.855], [7.374, 4.62, 8.167], [10.276, 7.301, 0.159], [4.581, 10.112, 5.934], [7.018, 8.765, 10.337], [10.964, 7.898, 2.727], [10.379, 9.59, 5.099], [8.276, 6.788, 3.897], [8.657, 8.693, 1.461], [3.01, 2.318, 3.333], [7.444, 6.182, 0.914], [10.215, 9.857, 10.308], [9.999, 5.025, 1.659], [7.37, 3.755, 3.247], [10.625, 4.154, 6.842], [5.542, 3.821, 0.83], [4.765, 0.681, 11.116], [9.606, 4.41, 9.765], [8.069, 1.419, 2.185], [3.096, 4.141, 1.426], [4.44, 8.909, 10.741], [7.273, 0.061, 0.174], [8.927, 1.87, 7.868], [5.669, 9.165, 8.169], [0.24, 1.319, 5.805], [4.976, 3.507, 7.538], [4.414, 5.497, 3.309], [0.692, 3.523, 0.171], [3.208, 5.525, 8.993], [0.455, 5.906, 8.842], [6.43, 1.074, 6.119], [6.307, 0.589, 8.519], [2.739, 7.83, 3.378], [1.71, 6.266, 0.485], [2.175, 8.335, 8.88], [6.059, 5.773, 5.889], [6.854, 10.752, 3.803], [5.562, 1.628, 2.447], [8.293, 3.299, 0.631], [9.964, 10.651, 2.251], [1.714, 9.242, 0.69], [8.823, 5.963, 6.213], [1.346, 4.794, 3.291], [8.333, 6.607, 9.417], [8.408, 9.98, 8.065], [10.967, 2.094, 2.76], [4.123, 6.613, 0.753], [1.973, 8.522, 6.297], [0.028, 6.94, 5.224], [9.002, 1.325, 4.566], [9.743, 4.056, 4.38], [5.332, 2.977, 4.652], [1.442, 10.477, 3.779], [3.575, 10.825, 8.755], [7.715, 3.213, 5.931], [9.878, 7.809, 7.664], [4.085, 7.122, 7.189], [5.688, 5.674, 9.895], [1.954, 5.114, 6.264], [1.116, 1.109, 9.188], [2.035, 1.053, 0.958]], "Zr": [[10.812, 9.178, 1.053], [9.204, 3.215, 2.48], [10.774, 0.324, 4.028], [6.734, 10.322, 6.869], [11.075, 5.371, 10.957], [2.072, 6.666, 7.561], [7.561, 4.731, 10.354], [2.729, 6.042, 2.407], [9.179, 7.921, 5.659], [9.675, 2.486, 6.152], [8.838, 8.595, 9.448], [1.115, 8.56, 4.349], [3.773, 9.213, 7.501], [6.921, 1.666, 4.18], [9.096, 6.825, 2.042], [5.745, 10.428, 9.942], [9.55, 5.692, 8.071], [4.665, 3.498, 2.846], [7.756, 10.4, 2.068], [5.35, 5.429, 7.763], [2.695, 7.918, 10.759], [6.848, 2.492, 7.809], [2.839, 1.002, 10.221], [1.585, 2.751, 1.911], [0.336, 5.033, 5.019], [7.574, 4.959, 4.934], [5.984, 7.594, 0.498], [4.036, 4.648, 10.752], [6.582, 1.986, 0.681]]}}, "run_times": ["melt and quench on the learned potential PET-MAD-S 1.6 (with VASP's single points, to correct its pressure), 6 runs (99 atoms): 5,586 to 9,269 s each on 4 vCPUs (AMD EPYC).", "r²SCAN+rVV10 relaxation in VASP, 6 runs (99 atoms): 263 to 532 s each on 16 vCPUs (AMD EPYC, Intel Xeon).", "r²SCAN response to a field in VASP, 4 runs (99 atoms): 1,994 to 2,758 s each on 16 vCPUs (AMD EPYC).", "r²SCAN+rVV10 force constants in VASP, 4 runs (99 atoms): 642 to 889 s each on 16 vCPUs (AMD EPYC, Intel Xeon).", "r²SCAN+rVV10 elastic constants in VASP, 6 runs (99 atoms): 854 to 1,767 s each on 16 vCPUs (AMD EPYC, Intel Xeon).", "HSE06 levels in VASP, 4 runs (99 atoms): 313 to 685 s each on 16 vCPUs (AMD EPYC).", "r²SCAN optical spectrum in VASP, 4 runs (99 atoms): 670 to 1,526 s each on 16 vCPUs (AMD EPYC, Intel Xeon)."]}